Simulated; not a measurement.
{"formula": "LaScGe3", "space_group": "P6_3/mmc", "property": "orbital make-up of the electronic states", "method": {"name": "r²SCAN, with Löwdin's projections of the states", "program": "our DFT code", "known_error": "In our tests on 61 crystals, our DFT code and VASP agreed within 0.05 eV on a centre and 1 point on a share nine times in ten, but another choice of orbitals often changes a share by 10 to 60% of itself, and typically moves a centre by 0.1 eV, or by 0.3 for an early metal's d and 0.7 for a metal's p."}, "notes": ["Our DFT code projects the states on free atoms' orbitals, made orthogonal by Löwdin's method, and our own script averages over energy, so counts and shares are approximate.", "A shell's centre is the mean energy of the middle 80% of its filled states, over all its element's atoms, and its marks are the means around their 10% and 90% points. Its count includes its share of the bonds, so a formally empty shell has one too.", "Energies are from the Fermi level, and states are counted down to −12 eV, or −17 for La 5d, Sc 3d, Ge 4s and Ge 4p. A shell may have gaps between its marks, so its centre is a mean and needn't be a level. Weight in a distant band can pull a mark far out, and the centre too.", "Densities of states are of both spins, and are converged to about 5%, except beside narrow peaks and in dips. Those at the Fermi level are averaged over about 0.1 eV, so beside a steep edge they take in its tail.", "The rest of the states lies in shells that aren't named, such as most elements' outer s, or in no orbital, as between the atoms. Most metals' empty p shells aren't projected on, so their neighbours' counts and shares take in part of that weight.", "The d shells of La and Sc are wide enough to take in part of the neighbours' states, so their weight in the filled states and at the Fermi level can be too high.", "The f shell of La is empty in the free atom, so its count is mixed in from other states, and its weight in the filled states and at the Fermi level depends much on the projection."], "caution": "The crystal's structure or ground state is in some doubt; see the notes after the results.", "structure": {"cell": {"a": 6.422, "c": 6.24}, "sites": [["La", "2c", "1/3", "2/3", 0.25], ["Sc", "2a", 0, 0, 0], ["Ge", "6h", 0.7972, 0.5944, 0.25]], "relaxed_in": "r²SCAN", "starting_structure": "a calculated one from the Alexandria database"}, "values": {"filled_shells": {"La 5d": {"electrons_per_atom": 2.0, "centre_eV": -2.61, "lower_mark_eV": -8.1, "upper_mark_eV": -0.5}, "La 4f": {"electrons_per_atom": 0.2, "centre_eV": -1.11, "lower_mark_eV": -4.7, "upper_mark_eV": -0.1}, "Sc 3d": {"electrons_per_atom": 1.9, "centre_eV": -1.67, "lower_mark_eV": -5.7, "upper_mark_eV": -0.2}, "Ge 4s": {"electrons_per_atom": 1.4, "centre_eV": -8.35, "lower_mark_eV": -11.0, "upper_mark_eV": -5.5}, "Ge 4p": {"electrons_per_atom": 2.8, "centre_eV": -2.52, "lower_mark_eV": -6.5, "upper_mark_eV": -0.6}}, "states_at_the_fermi_level_per_eV_per_atom": 0.51, "mean_states_per_eV_per_atom_in_ranges_from_the_fermi_level": {"−1.5 to 0 eV": 0.53, "−0.3 to 0 eV": 0.68, "0 to 0.3 eV": 0.35, "0 to 1.5 eV": 0.41}, "shares_at_the_fermi_level_percent": {"Ge 4p": 39, "Sc 3d": 39, "La 5d": 12, "La 4f": 5, "Ge 4s": 2, "the rest": 3}, "states_at_the_fermi_level_per_eV_per_atom_of_its_element": {"La 5d": 0.3, "La 4f": 0.13, "Sc 3d": 0.99, "Ge 4s": 0.013, "Ge 4p": 0.33}}, "ground_state": {"method": "r²SCAN", "program": "our DFT code", "energy_above_hull_meV_per_atom": 28, "magnetic_order": "ferromagnetic"}, "notes_on_the_results": {"notes": ["Within 1.5 eV of the Fermi level the density of states, per eV and atom and averaged over about 0.1 eV, is highest (0.77) at the upper end of that range. Within 1.5 eV of the Fermi level it is lowest (0.23) at +0.50 eV.", "The remaining notes are on the crystal's structure and ground state.", "DFT often gives a metal weak moments that the real one lacks, so this one's may not be real."]}, "run_times": {"this_property": ["Our DFT code, r²SCAN single point with density of states, 3 runs (10 atoms, 1,584-point k-mesh for the density of states, spin-polarised): from 47 s (294 k-points) to 61 s (900 k-points) on 16 vCPUs (AMD EPYC), summing to 2.7 min."]}}